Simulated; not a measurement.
{"formula": "SrMnSi2O6", "space_group": "C2/c", "property": "phonon spectrum", "method": {"name": "harmonic phonons by finite displacements in r²SCAN+U", "program": "The DFT code for the forces and phonopy 4.13 for the interpolation, with our own scripts for the force constants and sums", "known_error": "In our tests of r²SCAN on magnetic insulators, mostly with a U, the highest optical frequency at Γ, without any longitudinal shift, was typically 1% from the measured one and at worst 35% (17 crystals), and the entropy, which lacks the spins' part, up to 22% too low (4)."}, "notes": ["The force constants are from frozen waves at 6 distinct wavevectors, on a superlattice that is at least 10 Å across.", "The LO–TO splitting is from Born charges and ε∞ found by perturbation theory with PBEsol+U, on the crystal as relaxed in PBEsol+U, with a U of 3.9 eV on Mn, so the longitudinal modes and the highest frequency are less sure than the rest.", "The optical frequencies at Γ are without the shift of the longitudinal modes.", "The sums over the modes are given whether or not the crystal survives to each temperature, and leave out anharmonicity, thermal expansion and the spins' part.", "An instability between the calculated wavevectors could be missed, as could a weak one to a uniform strain.", "The Debye temperature is that of a Debye spectrum with the same mean frequency, and can lie far from the usual one, which rests on the sound waves.", "The dispersion's lines are in the reciprocal axes of the conventional cell, and run from Γ up to the wave that doubles the primitive cell. A point with * is interpolated, which is least sure for the lowest branches, and can make a real mode imaginary. At ζ = 0 the longitudinal modes have their shift for that direction.", "Wavevectors q are in the reciprocal axes of the conventional cell.", "The remaining notes are on the crystal's structure and ground state.", "In our tests on oxides of divalent Mn or Ni, the gap in r²SCAN with a U was mostly too narrow, by up to 1.8 eV.", "r²SCAN+U can choose the wrong magnetic order, or give one to a crystal that really has none."], "structure": {"cell": {"a": 9.997, "b": 9.431, "c": 5.293, "beta": 103.79}, "sites": [["Sr", "4e", 0, 0.194, 0.25], ["Mn", "4e", 0, 0.5971, 0.25], ["Si", "8f", 0.2164, 0.0897, 0.7801], ["O", "8f", 0.1186, 0.4156, 0.148], ["O", "8f", 0.1437, 0.2386, 0.701], ["O", "8f", 0.1557, 0.0159, 0.0186]], "relaxed_in": "r²SCAN+U (U = 1.7 eV on Mn)", "starting_structure": "a guess, made by putting other elements into another crystal's structure, and relaxing or resizing it with learned potentials"}, "values": {"has_imaginary_modes": false, "highest_frequency_cm-1": 1137, "optical_frequencies_at_gamma_cm-1": [67, 68, 125, 125, 137, 148, 148, 169, 169, 175, 178, 189, 202, 215, 222, 232, 247, 251, 257, 258, 283, 287, 297, 319, 328, 330, 339, 356, 359, 372, 385, 432, 433, 451, 480, 486, 489, 490, 497, 507, 530, 611, 642, 659, 685, 834, 834, 896, 899, 938, 947, 952, 997, 1022, 1030, 1032, 1048], "highest_longitudinal_frequency_at_gamma_cm-1": 1112, "frequencies_at_zone_boundary_cm-1": {"q = (1/2, 1/2, 0)": [58, 78, 83, 93, 112, 118, 123, 135, 144, 156, 164, 171, 175, 188, 193, 201, 226, 227, 228, 236, 249, 257, 266, 273, 297, 308, 312, 324, 339, 343, 356, 366, 368, 376, 432, 443, 458, 460, 483, 492, 494, 505, 526, 532, 621, 643, 668, 681, 834, 834, 902, 904, 942, 950, 973, 994, 1018, 1025, 1044, 1117], "q = (0, 0, 1/2)": [63, 63, 91, 91, 109, 109, 125, 125, 165, 165, 184, 184, 189, 189, 204, 204, 230, 230, 256, 256, 272, 272, 279, 279, 299, 299, 315, 315, 338, 338, 354, 354, 396, 396, 411, 411, 426, 426, 479, 479, 525, 525, 554, 554, 632, 632, 647, 647, 886, 886, 921, 921, 940, 940, 968, 968, 1031, 1031, 1037, 1037], "q = (1/2, 1/2, 1/2)": [64, 77, 108, 108, 116, 122, 131, 152, 153, 164, 174, 176, 188, 188, 209, 218, 220, 232, 254, 254, 257, 274, 277, 282, 292, 308, 312, 324, 338, 339, 342, 350, 402, 404, 409, 409, 439, 449, 452, 462, 531, 534, 534, 545, 626, 630, 651, 656, 886, 894, 898, 912, 947, 952, 964, 964, 1022, 1026, 1040, 1064], "q = (1, 0, 0)": [73, 83, 104, 111, 114, 130, 130, 134, 152, 153, 157, 174, 182, 196, 200, 201, 223, 227, 228, 236, 238, 256, 257, 279, 299, 315, 315, 329, 330, 347, 352, 355, 362, 383, 429, 439, 443, 474, 475, 493, 497, 497, 500, 555, 627, 649, 673, 673, 834, 834, 900, 913, 934, 953, 962, 1000, 1012, 1013, 1040, 1137], "q = (1, 0, 1/2)": [84, 84, 118, 118, 131, 131, 151, 151, 159, 159, 173, 173, 179, 179, 216, 216, 233, 233, 247, 247, 262, 262, 293, 293, 297, 297, 310, 310, 321, 321, 364, 364, 399, 399, 414, 414, 432, 432, 465, 465, 530, 530, 540, 540, 616, 616, 663, 663, 892, 892, 899, 899, 945, 945, 969, 969, 1014, 1014, 1066, 1066]}, "dispersion_cm-1": {"(ζ, 0, 0)": {"ζ = 0": [0, 0, 0, 68, 85, 125, 125, 137, 148, 149, 169, 171, 175, 178, 189, 208, 215, 222, 238, 247, 251, 257, 283, 287, 297, 316, 319, 330, 339, 339, 356, 359, 372, 385, 433, 434, 451, 480, 486, 489, 490, 497, 507, 530, 626, 642, 659, 685, 834, 834, 896, 899, 938, 947, 979, 997, 1022, 1030, 1048, 1112], "ζ = 1/2*": [65, 66, 79, 88, 113, 114, 135, 141, 143, 144, 163, 167, 174, 185, 194, 214, 215, 228, 231, 237, 241, 261, 261, 293, 306, 308, 321, 325, 341, 346, 357, 357, 371, 376, 424, 437, 452, 477, 479, 490, 491, 503, 503, 543, 631, 642, 663, 682, 834, 834, 899, 904, 935, 953, 972, 994, 1018, 1019, 1046, 1126], "ζ = 1": [73, 83, 104, 111, 114, 130, 130, 134, 152, 153, 157, 174, 182, 196, 200, 201, 223, 227, 228, 236, 238, 256, 257, 279, 299, 315, 315, 329, 330, 347, 352, 355, 362, 383, 429, 439, 443, 474, 475, 493, 497, 497, 500, 555, 627, 649, 673, 673, 834, 834, 900, 913, 934, 953, 962, 1000, 1012, 1013, 1040, 1137]}, "(0, ζ, 0)": {"ζ = 0": [0, 0, 0, 67, 68, 125, 125, 137, 148, 149, 169, 169, 175, 189, 202, 203, 215, 222, 232, 247, 257, 258, 276, 283, 288, 297, 319, 328, 330, 342, 356, 359, 372, 390, 432, 433, 462, 480, 486, 489, 496, 507, 530, 540, 611, 642, 663, 685, 834, 834, 896, 912, 947, 952, 964, 997, 1022, 1030, 1032, 1103], "ζ = 1/2*": [53, 66, 85, 95, 107, 122, 123, 137, 142, 149, 169, 169, 178, 182, 197, 204, 221, 231, 234, 234, 246, 261, 271, 274, 306, 307, 311, 319, 323, 350, 350, 364, 366, 386, 430, 450, 452, 460, 487, 491, 493, 504, 515, 549, 619, 647, 669, 680, 834, 834, 899, 913, 940, 954, 962, 1000, 1016, 1024, 1035, 1119], "ζ = 1": [73, 83, 104, 111, 114, 130, 130, 134, 152, 153, 157, 174, 182, 196, 200, 201, 223, 227, 228, 236, 238, 256, 257, 279, 299, 315, 315, 329, 330, 347, 352, 355, 362, 383, 429, 439, 443, 474, 475, 493, 497, 497, 500, 555, 627, 649, 673, 673, 834, 834, 900, 913, 934, 953, 962, 1000, 1012, 1013, 1040, 1137]}, "(0, 0, ζ)": {"ζ = 0": [0, 0, 0, 68, 70, 125, 125, 137, 148, 149, 169, 175, 175, 178, 192, 203, 215, 222, 232, 247, 251, 257, 279, 283, 287, 297, 319, 330, 330, 339, 356, 359, 374, 385, 433, 451, 480, 484, 489, 490, 497, 507, 530, 537, 611, 642, 659, 685, 834, 896, 899, 919, 938, 947, 955, 997, 1022, 1030, 1048, 1051], "ζ = 1/4*": [53, 53, 70, 73, 110, 121, 128, 129, 149, 154, 167, 172, 184, 199, 209, 218, 219, 227, 246, 247, 251, 260, 268, 282, 289, 298, 308, 323, 328, 339, 354, 369, 379, 389, 415, 438, 446, 473, 490, 492, 507, 520, 521, 553, 611, 638, 656, 675, 854, 898, 911, 921, 940, 945, 950, 989, 1026, 1028, 1042, 1047], "ζ = 1/2": [63, 63, 91, 91, 109, 109, 125, 125, 165, 165, 184, 184, 189, 189, 204, 204, 230, 230, 256, 256, 272, 272, 279, 279, 299, 299, 315, 315, 338, 338, 354, 354, 396, 396, 411, 411, 426, 426, 479, 479, 525, 525, 554, 554, 632, 632, 647, 647, 886, 886, 921, 921, 940, 940, 968, 968, 1031, 1031, 1037, 1037]}}, "density_of_states": {"bin_width_cm-1": 100, "percent_of_modes": [5, 18, 18, 14, 11, 6, 7, 0, 4, 9, 6, 1]}, "mean_frequency_cm-1": 444, "mean_frequency_by_element_cm-1": {"Sr": 138, "Mn": 196, "Si": 579, "O": 491}, "debye_temperature_of_the_mean_frequency_K": 851, "widest_gap_cm-1": 149, "branch_groups": [{"branches": 44, "range_cm-1": [0, 559], "kinetic_energy_percent": {"O": 59, "Si": 14, "Mn": 14, "Sr": 14}}, {"branches": 4, "range_cm-1": [605, 685], "kinetic_energy_percent": {"Si": 52, "O": 47}}, {"branches": 8, "range_cm-1": [834, 1000], "kinetic_energy_percent": {"O": 77, "Si": 23}}, {"branches": 4, "range_cm-1": [1012, 1137], "kinetic_energy_percent": {"O": 54, "Si": 45}}], "zero_point_energy_meV_per_atom": 82.5, "vibrational_free_energy_meV_per_atom": {"50 K": 82, "100 K": 81, "200 K": 73, "298 K": 59, "600 K": -19, "1000 K": -174}, "vibrational_entropy_J_per_K_mol_atoms": {"50 K": 1.0, "100 K": 4.1, "200 K": 11.1, "298 K": 17.3, "600 K": 31.2, "1000 K": 43.0}, "isochoric_heat_capacity_J_per_K_mol_atoms": {"50 K": 2.4, "100 K": 7.0, "200 K": 13.5, "298 K": 17.2, "600 K": 22.1, "1000 K": 23.8}, "isochoric_specific_heat_at_298_K_J_per_g_K": 0.584, "mean_on_site_force_constant_N_per_m": {"Sr": 125, "Mn": 146, "Si": 716, "O": 303}, "rms_displacement_along_one_axis_at_298_K_Å": {"Sr": 0.089, "Mn": 0.078, "Si": 0.065, "O": 0.085}, "rms_displacement_along_one_axis_at_0_K_Å": {"Sr": 0.041, "Mn": 0.043, "Si": 0.041, "O": 0.056}, "rms_displacement_by_axis_at_298_K_Å": {"Sr": {"a": 0.109, "b": 0.074, "c": 0.089}, "Mn": {"a": 0.084, "b": 0.078, "c": 0.075}, "Si": {"a": 0.063, "b": 0.07, "c": 0.062}, "O": {"a": 0.087, "b": 0.087, "c": 0.082}}}, "ground_state": {"method": "r²SCAN+U", "program": "dft", "energy_above_hull_meV_per_atom": 0, "magnetic_order": "antiferromagnetic"}, "notes_on_the_results": {"notes": ["The zone's boundary is listed only where a wave doubles the cell. The softest mode there has 59% of its kinetic energy on Sr, 18% on O, 13% on Si and 10% on Mn. Sr moves furthest.", "The forces are those of its calculated antiferromagnetic order at 0 K."]}, "run_times": {"this_property": ["r²SCAN+U single point, 139 runs (spin-polarised): from 14 s (20 atoms, 64 k-points) to 51 s (40 atoms, 32 k-points) on 16 vCPUs (AMD EPYC), summing to 74 min.", "PBEsol+U single point (20 atoms, 40 k-points, spin-polarised): 17 s on 4 vCPUs (AMD EPYC).", "PBEsol+U single point (20 atoms, 180 k-points, spin-polarised): 20 s on 16 vCPUs (AMD EPYC).", "PBEsol+U relaxation (20 atoms, 40 k-points, spin-polarised, 6 steps): 12 s on 16 vCPUs (AMD EPYC).", "PBEsol+U single point with band energies, 2 runs (20 atoms, 180 k-points, spin-polarised): 25 s (bands at 32 k-points) and 33 s (bands at 88 k-points) on 16 vCPUs (AMD EPYC).", "PBEsol+U DFPT permittivity and Born charges with their ground state (20 atoms, 40 k-points, further k-points of its own for the field's response, spin-polarised): 46 s on 16 vCPUs (AMD EPYC).", "phonopy, phonon spectrum and thermal properties from given force constants (20 atoms): 17 s on 4 vCPUs (Intel Xeon).", "phonopy, phonon density of states from given force constants (20 atoms): 7 s on 4 vCPUs (Intel Xeon).", "phonopy, phonon dispersion from given force constants (20 atoms): 2 s on 4 vCPUs (Intel Xeon).", "Together these used 20 vCPU-hours."]}}